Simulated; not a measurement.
{"subject": "A step of wet etching: the Al–N bond of Al(OH)F(H₂O)–NHAl(OH)₂(H₂O), attacked in water by water, with 3 further water molecules", "context": "The cluster is a free molecule that stands for one site of AlN, with no lattice to hold it. A metal starts with at most four neighbours here, fewer than it has in many solids, and so may react far more easily than its film. Its levels include its uptake of water, which is taken to be fast, so they aren't like for like with a nonmetal's. It can take up only the case's own few waters, which it shares with any second metal, so it may still have too few. The etchant is met in rinses and every aqueous bath. Clusters and etchants are crossed systematically, so this needn't be a workable etch, and one step's rate isn't a film's etch rate.", "cluster_smiles": "[OH][Al]([OH])(<-[OH2])[NH:2][Al:1]([OH])(<-[OH2])[F]", "etchant_smiles": "[OH2:3]", "numbered_atoms": "1 is the centre, 2 leaves it, and 3 or an atom like it attacks. Protons on N, O, S and halogens are free to move, so the names are of the starting forms.", "total_charge": 0, "method": {"search": "A learned potential (OrbMol-v2), with a correction for the solvent that we fitted to DFT, searched at random for the complexes, intermediates and saddles, with protons passing directly or by way of the other molecules. It kept only paths on which the named etchant breaks the named bond, though a water may bind the centre too, and which leave the cluster's other bonds whole. So an attack by another of the molecules, on another bond or on a capping group may be faster. It also left out structures with a further bridge to a metal, which can be much lower. Most of that search ran on a quicker network that we taught to copy the potential, which then refined the lowest. A second search tried more of the waters on each metal, and other ways of sharing them and their protons, at the minima and saddles of the likelier paths, and a third did so again at those that then seemed to decide the barrier. DFT converged those that seemed clearly lower, and ωB97M-V chose among them. B3LYP-D4 binds each of a metal's ligands about 10 kJ/mol more weakly than ωB97M-V. That, and its liking for H₃O⁺, were then allowed for in choosing those forms, the paths and the side wells. All structures are closed shells, so no path by way of radicals, or of the solid's own electrons and holes, was searched.", "structures_and_vibrations": "B3LYP-D4 in PySCF, in a C-PCM continuum of water with SMD's radii (but at least 2 Å for metals), then converged the lowest candidates, followed each saddle downhill to both its ends by relaxations in short steps, and gave the vibrations, by differences of its forces. Its basis is def2-SVP on H to F, and def2-TZVP on heavier atoms without the main groups' f functions, with diffuse functions on N, chalcogens and halogens. Every structure, vibration and energy here is from DFT or beyond. ", "energies": "Final energies are single points by PySCF, in the def2-TZVPD basis with density fitting, in SMD's continuum of water at 25 °C, with SMD18's radii for Br and I and at least 2 Å for each metal. Elements past Kr have def2's scalar-relativistic core potentials, and there is no other relativity, no spin–orbit coupling and no counterpoise correction. The second continuum is C-PCM, with 1.2 times the van der Waals radii (1.32 Å for H, and at least 2.4 Å for metals) and no surface tensions. The values in a vacuum are on the same structures. There most ions with two or more negative charges don't bind their last electrons, which only the basis holds in. CCSD(T) is a composite estimate of its basis limit in a vacuum, with ωB97M-V's solvation energy added: Hartree–Fock in quadruple zeta, MP2's correlation extrapolated from triple and quadruple zeta (both by PySCF), and Psi4's DLPNO-CCSD(T) less its local MP2 in triple zeta, with its normal cut-offs, but for a tight one on pairs and looser ones on triples. The bases are jun-cc-pV(n+d)Z for H, B to F and Al to Cl, cc-pwCVnZ for the d block, and aug-cc-pwCVnZ less its highest diffuse shell for the heavier p block, with core potentials from Cu on. The d block's outer cores and the heavier p block's d shells are correlated, and other cores are frozen. On 14 small reactions of ours, the local approximation was 0.014 eV (0.6% of their mean size) from canonical CCSD(T) on average, and at most 0.04 eV (3%), and bound every complex a little too weakly.", "charges_and_bond_orders": "Charges, Wiberg's bond orders (both in intrinsic atomic orbitals) and frontier levels are ωB97M-V's in SMD. Atoms are numbered by their lines in that point's own structure, and angles are in degrees.", "free_energies": "A free energy adds to each method's energy the zero-point and thermal terms of a rigid rotor and harmonic oscillator, with Grimme's free-rotor entropy for soft modes, at 1 mol/L. Each state is the lowest arrangement that was found for it, with no symmetry number or entropy of conformers, so values are for one bond. Changes of conformer and of hydrogen bonds, the moves of protons away from an intermediate's centre or within the reactants' and products' complexes, and a metal's uptake of water are all taken to be fast.", "barriers_and_rates": "The barrier is the largest rise in free energy along the path, from the separate reactants, their complex, or any intermediate that is reached before that rise's top. B3LYP-D4, with estimated thermal terms, judges which minima off the path are so reached. But where such a minimum seemed deep enough to raise the barrier, and its way in lay within about 30 kJ/mol of that top, ωB97M-V at 25 °C settles it for all methods. Every method's barrier is along the path that is lowest by ωB97M-V, which needn't be its own lowest. Rates are Eyring's, with no tunnelling or recrossing. The continuum is that of pure water at 25 °C at every temperature, which is a rough stand-in for a hot or concentrated bath, and its own entropy is counted in the energy. Bringing molecules together costs a gas's entropy here, so a barrier from the separate reactants probably grows too fast with temperature, by roughly 15 kJ/mol in 100 K, and these rates give no reliable activation energy."}, "known_errors": "These calculations missed their check against measurements, in every method. On 31 measured rates of molecules in water, ωB97M-V's barriers are 13 kJ/mol (17%) off on average, which is over a hundredfold in rate. It orders 49 of 53 clearly different pairs of molecules' rates rightly, but its differences are about as far off as the measured ones are large. Against 19 etch rates of Si, Ge and their compounds, each taken as one site's barrier, it's 27 kJ/mol (30%) off, and orders only 16 of 21 clear pairs rightly, so it doesn't predict selectivities. Its 22 activation energies are 30 kJ/mol (51%) too low on average. No molecule tested an oxidation, fluoride's attack on Si, or any bond of Si or Ge but Si–O, and nothing tested HfO₂, ZrO₂, a low-k film or any III–V compound but AlN. For metals, ωB97M-V's barriers are 15 kJ/mol (29%) too low on average for eight exchanges on dissolved Al and Ga. Against nine etch rates of metals' oxides they are 44 (54%) too low, and order only 8 of 14 clear pairs rightly. In our own tests, three new searches in place of the one, with an earlier and less thorough way of following them up, moved 102 barriers by 4 kJ/mol (6%) on average, 13 of them by over 10, and by at most 26. Converging and vibrating the structures again in a triple-zeta basis on every atom moved 21 smaller cases' barriers by 1.2 kJ/mol (1.4%) on average, and by at most 4. The forces leave out the grid's response. Adding it, on a finer grid, moved 34 structures' free energies by 0.3 kJ/mol on average (0.4% of a typical barrier), and by at most 3.", "separate_reactants": {"about": "The zero of every level is the cluster alone at 1 mol/L, and the etchant together with its waters at 13.8 mol/L, which is pure water's 55.3 shared among such clusters, each in the continuum. The cluster's form has NH₂(Al)(Al) and OH(Al) in place of the named form's NH(Al)(Al) and OH₂(Al), since none was found that is clearly lower by ωB97M-V. Its metal has taken up no more water there, so the other levels include any that it then binds.", "cluster": {"centre": "Al6", "centre's_charge": 1.6, "centre's_neighbours": [{"atoms": "Al6–N5", "group": "NH₂(Al), which leaves", "length_ang": 1.918, "bond_order": 0.45, "charge": -1.07, "hydrogen_bonds_accepted": 0}, {"atoms": "Al6–O7", "group": "OH", "length_ang": 1.773, "bond_order": 0.55, "charge": -0.91, "hydrogen_bonds_accepted": 1, "angle_from_the_leaving_atom": 101}, {"atoms": "Al6–O8", "group": "OH", "length_ang": 1.739, "bond_order": 0.66, "charge": -0.99, "hydrogen_bonds_accepted": 0, "angle_from_the_leaving_atom": 112}, {"atoms": "Al6–F9", "group": "F", "length_ang": 1.705, "bond_order": 0.56, "charge": -0.66, "hydrogen_bonds_accepted": 0, "angle_from_the_leaving_atom": 108}], "highest_filled_eV": -10.97, "lowest_empty_eV": 0.445}, "etchant_with_its_waters": {"molecules": "4 H₂O", "highest_filled_eV": -11.552}}, "mechanism": "hydrolysis, in which the metal's uptake of water isn't counted as a step of its own", "lowest_path_found": [{"point": "the reactants' complex", "molecules": "Al₂H₁₀NO₆F + 3 H₂O", "free_energy_at_25_C_kJ_per_mol": {"ωB97M-V": -14.9, "PBE0-D3(BJ)": -14.0, "r²SCAN-D4": -21.3, "LC-ωPBE-D3(BJ)": -13.2, "ωB97M-V in C-PCM": -22.1}, "energy_without_thermal_terms_by_ωB97M-V_kJ_per_mol": -77.4, "centre": "Al6", "centre's_charge": 1.52, "centre's_neighbours": [{"atoms": "Al6–N5", "group": "NH₂(Al), which leaves", "length_ang": 1.937, "bond_order": 0.44, "charge": -1.05, "hydrogen_bonds_accepted": 0}, {"atoms": "Al6–O7", "group": "OH", "length_ang": 1.758, "bond_order": 0.64, "charge": -0.99, "hydrogen_bonds_accepted": 0, "angle_from_the_leaving_atom": 120}, {"atoms": "Al6–O8", "group": "OH₂", "length_ang": 1.971, "bond_order": 0.34, "charge": -0.73, "hydrogen_bonds_accepted": 0, "angle_from_the_leaving_atom": 92}, {"atoms": "Al6–F9", "group": "F", "length_ang": 1.727, "bond_order": 0.52, "charge": -0.67, "hydrogen_bonds_accepted": 0, "angle_from_the_leaving_atom": 115}, {"atoms": "Al6–O11", "group": "OH₂", "length_ang": 1.971, "bond_order": 0.34, "charge": -0.75, "hydrogen_bonds_accepted": 0, "angle_from_the_leaving_atom": 89}]}, {"point": "saddle 1", "what": "Between the two ends of its descents, Al6–N5 breaks.", "unstable_mode_per_cm": "98i", "that_mode_mostly_changes": ["N5–Al6"], "free_energy_at_25_C_kJ_per_mol": {"ωB97M-V": 38.6, "PBE0-D3(BJ)": 34.3, "r²SCAN-D4": 27.7, "LC-ωPBE-D3(BJ)": 42.4, "ωB97M-V in C-PCM": 27.9}, "energy_without_thermal_terms_by_ωB97M-V_kJ_per_mol": -16.8, "centre": "Al6", "centre's_charge": 1.53, "centre's_neighbours": [{"atoms": "Al6–N5", "group": "NH₂(Al), which leaves", "length_ang": 2.886, "bond_order": 0.12, "charge": -1.07, "hydrogen_bonds_accepted": 0}, {"atoms": "Al6–O7", "group": "OH", "length_ang": 1.79, "bond_order": 0.53, "charge": -0.91, "hydrogen_bonds_accepted": 1, "angle_from_the_leaving_atom": 79}, {"atoms": "Al6–O8", "group": "OH", "length_ang": 1.789, "bond_order": 0.53, "charge": -0.91, "hydrogen_bonds_accepted": 1, "angle_from_the_leaving_atom": 77}, {"atoms": "Al6–F9", "group": "F", "length_ang": 1.737, "bond_order": 0.51, "charge": -0.69, "hydrogen_bonds_accepted": 0, "angle_from_the_leaving_atom": 179}, {"atoms": "Al6–O10", "group": "OH", "length_ang": 1.755, "bond_order": 0.63, "charge": -1.0, "hydrogen_bonds_accepted": 0, "angle_from_the_leaving_atom": 79}]}, {"point": "the products' complex", "molecules": "AlH₉NO₄⁺ + AlH₃O₃F⁻ + 2 H₂O", "free_energy_at_25_C_kJ_per_mol": {"ωB97M-V": -64.2, "PBE0-D3(BJ)": -63.4, "r²SCAN-D4": -76.8, "LC-ωPBE-D3(BJ)": -61.6, "ωB97M-V in C-PCM": -72.1}, "energy_without_thermal_terms_by_ωB97M-V_kJ_per_mol": -133.8, "centre": "Al6", "centre's_charge": 1.58, "centre's_neighbours": [{"atoms": "Al6–N5", "group": "NH₃(Al), which leaves", "length_ang": 5.879, "bond_order": 0, "charge": -0.8, "hydrogen_bonds_accepted": 0}, {"atoms": "Al6–O7", "group": "OH", "length_ang": 1.759, "bond_order": 0.59, "charge": -0.95, "hydrogen_bonds_accepted": 1}, {"atoms": "Al6–O8", "group": "OH", "length_ang": 1.766, "bond_order": 0.56, "charge": -0.92, "hydrogen_bonds_accepted": 1}, {"atoms": "Al6–F9", "group": "F", "length_ang": 1.714, "bond_order": 0.55, "charge": -0.67, "hydrogen_bonds_accepted": 0}, {"atoms": "Al6–O13", "group": "OH", "length_ang": 1.767, "bond_order": 0.55, "charge": -0.92, "hydrogen_bonds_accepted": 1}]}], "barrier": {"at_25_C_kJ_per_mol": {"ωB97M-V": 53.4, "PBE0-D3(BJ)": 48.3, "r²SCAN-D4": 48.9, "LC-ωPBE-D3(BJ)": 55.7, "ωB97M-V in C-PCM": 50.0}, "range_over_the_methods_kJ_per_mol": 7.4, "that_range_as_percent_of_ωB97M-V's_barrier": 14, "by_ωB97M-V_it_runs": "from the reactants' complex to saddle 1", "its_parts_by_ωB97M-V_kJ_per_mol": {"energy_in_a_vacuum": 68.8, "the_continuum": -8.3, "zero_point_energy": -9.4, "thermal_enthalpy": -2.5, "minus_T_times_entropy": 4.8}, "the_same_rise_by_the_structures'_B3LYP-D4_kJ_per_mol": 48.0}, "rates": [{"celsius": 25, "barrier_by_ωB97M-V_kJ_per_mol": 53.4, "log10_of_the_rate_per_second_in_pure_water": {"ωB97M-V": 3.4, "PBE0-D3(BJ)": 4.3, "r²SCAN-D4": 4.2, "LC-ωPBE-D3(BJ)": 3.0, "ωB97M-V in C-PCM": 4.0}}, {"celsius": 80, "barrier_by_ωB97M-V_kJ_per_mol": 54.1, "log10_of_the_rate_per_second_in_pure_water": {"ωB97M-V": 4.9, "PBE0-D3(BJ)": 5.6, "r²SCAN-D4": 5.5, "LC-ωPBE-D3(BJ)": 4.5, "ωB97M-V in C-PCM": 5.4}}, {"celsius": 160, "barrier_by_ωB97M-V_kJ_per_mol": 63.7, "log10_of_the_rate_per_second_in_pure_water": {"ωB97M-V": 5.3, "PBE0-D3(BJ)": 5.8, "r²SCAN-D4": 6.6, "LC-ωPBE-D3(BJ)": 4.8, "ωB97M-V in C-PCM": 6.6}}], "net_reaction": {"about": "That bond's reaction with the neutral reagent, between separate molecules in the continuum with no explicit water, each at 1 mol/L but for water, which is pure. The form of [OH][Al]([OH])(<-[OH2])[NH][Al]([OH])(<-[OH2])[F] that is used has NH₂(Al)(Al) and OH(Al) in place of the named form's NH(Al)(Al) and OH₂(Al), since none was found that is clearly lower by ωB97M-V. The form of [NH2][Al]([OH])([OH])<-[OH2] that is used has NH₃(Al) and OH(Al) in place of the named form's NH₂(Al) and OH₂(Al), since none was found that is clearly lower by ωB97M-V. Against eight measured equilibria, ωB97M-V's net reactions are 28 kJ/mol (109%) too favourable for the four in which HF replaces a borate's OH, and 6 (47%) off on average for the rest.", "smiles": "O + [OH][Al]([OH])(<-[OH2])[NH][Al]([OH])(<-[OH2])[F] >> [NH2][Al]([OH])([OH])<-[OH2] + [OH][Al]([OH])(<-[OH2])[F]", "free_energy_at_25_C_kJ_per_mol": {"ωB97M-V": -32.5, "PBE0-D3(BJ)": -24.3, "r²SCAN-D4": -28.7, "LC-ωPBE-D3(BJ)": -27.3, "CCSD(T)": -35.3, "ωB97M-V in C-PCM": -25.4}, "energy_without_thermal_terms_by_ωB97M-V_kJ_per_mol": -9.2}, "starts_in_the_search": 12495, "series": ["M(OH)F(H₂O)–NHM(OH)₂(H₂O), in which what changes is the element M", "Al(OH)F(H₂O)–NHAl(OH)₂(H₂O) with each etchant"], "structures_ang": {"the separate cluster": ["O 0.957 2.747 -0.684", "Al 0.878 1.086 -0.197", "O 2.203 0.341 0.637", "O 0.548 0.195 -1.786", "N -0.664 0.599 0.818", "Al -1.328 -1.195 0.680", "O -1.091 -1.520 -1.047", "O -0.530 -2.275 1.784", "F -2.986 -1.183 1.078", "H 1.302 3.404 -0.065", "H 3.103 0.472 0.310", "H -0.138 -0.588 -1.641", "H 0.294 0.703 -2.574", "H -1.426 1.239 0.563", "H -1.068 -2.429 -1.379", "H -0.480 0.797 1.810", "H 0.425 -2.395 1.695"], "the reactants' complex": ["O -2.620 0.463 1.139", "Al -1.586 -0.252 -0.095", "O -2.195 -0.165 -1.741", "O -1.145 -1.868 0.468", "N 0.083 0.670 -0.223", "Al 1.623 -0.335 -0.831", "O 3.242 0.215 -0.423", "O 1.713 0.705 -2.503", "F 1.253 -1.714 -1.804", "O -0.592 0.609 -3.732", "O 1.449 -1.475 0.767", "O 1.482 -0.048 3.014", "O -1.105 0.737 3.370", "H -3.085 1.285 0.929", "H -3.042 -0.571 -1.970", "H -1.531 0.220 4.070", "H -1.712 -2.308 1.116", "H 0.303 1.013 0.719", "H 3.610 -0.105 0.410", "H 0.851 0.698 -3.034", "H 1.997 1.630 -2.434", "H -1.225 0.290 -3.026", "H -0.598 -0.080 -4.413", "H -0.047 1.515 -0.787", "H 1.533 -0.965 1.626", "H 1.994 0.768 2.906", "H 0.542 0.250 3.131", "H 0.509 -1.821 0.773", "H -1.699 0.641 2.577"], "saddle 1": ["O 2.137 -0.160 1.603", "Al 1.211 0.186 0.167", "O -0.282 1.031 0.790", "O 0.636 -1.373 -0.595", "N 1.670 1.180 -1.273", "Al -0.724 1.145 -2.884", "O -1.350 1.793 -1.338", "O -0.276 -0.584 -2.796", "F -2.153 1.110 -3.872", "O 0.316 2.196 -3.830", "O -1.525 -0.533 2.524", "O -1.178 -2.645 0.806", "O 0.785 -0.761 3.862", "H 2.977 -0.633 1.522", "H -0.867 0.533 1.432", "H -0.028 -1.926 -0.074", "H -0.835 1.374 -0.032", "H 1.885 2.167 -1.128", "H -2.301 1.969 -1.318", "H 0.223 -1.151 -1.530", "H -0.879 -1.189 -3.251", "H 2.373 0.809 -1.913", "H 1.191 2.349 -3.452", "H -0.760 -0.611 3.159", "H -2.306 -0.302 3.048", "H -0.855 -3.414 1.300", "H -1.396 -1.965 1.489", "H 0.972 -0.072 4.517", "H 1.339 -0.525 3.068"], "the products' complex": ["O -1.181 -1.295 -3.071", "Al -0.851 -0.457 -1.550", "O -0.758 -2.148 -0.565", "O -2.021 0.205 -0.386", "N -0.903 1.306 -2.561", "Al 1.030 -1.103 2.442", "O 0.718 0.562 2.915", "O 2.003 -1.157 0.969", "F 1.828 -1.927 3.716", "O -0.651 2.081 1.110", "O 1.375 2.439 -0.624", "O 0.935 -0.118 -1.121", "O -0.423 -1.987 1.963", "H -1.278 -2.255 -3.033", "H -0.636 -2.109 0.452", "H -2.380 -0.403 0.273", "H -0.172 -2.844 -0.900", "H -0.764 2.133 -1.976", "H 0.654 2.418 0.067", "H -1.817 1.420 -3.008", "H 1.357 -0.588 -0.315", "H -1.185 1.427 0.590", "H 0.449 0.737 3.827", "H -0.191 1.535 1.798", "H 2.196 2.608 -0.137", "H 2.926 -0.875 1.021", "H 1.197 0.846 -1.019", "H -1.250 -1.814 2.434", "H -0.210 1.361 -3.314"]}, "run_times": ["search by a learned potential (OrbMol-v2) plus a model of solvation (29 atoms): 811 s on 32 vCPUs (AMD EPYC).", "convergence of saddles, with the descents to their ends, by B3LYP-D4 in C-PCM water, in PySCF (29 atoms): 727 s on 8 vCPUs (Intel Xeon).", "relaxation of the lowest candidates by B3LYP-D4 in C-PCM water, in PySCF, 4 runs (17 to 29 atoms): 157 to 555 s each on 8 vCPUs (AMD EPYC, Intel Xeon).", "search by a learned potential (OrbMol-v2) plus a model of solvation, 10 runs (11 to 29 atoms): 48 to 610 s each on 16 vCPUs (AMD EPYC, Intel Xeon).", "vibrations by B3LYP-D4 in C-PCM water, in PySCF, 3 runs (29 atoms): 660 to 689 s each on 32 vCPUs (AMD EPYC, Intel Xeon).", "def2-TZVPD single points in PySCF, in four functionals in SMD water, and in ωB97M-V also in C-PCM and a vacuum, 4 runs (29 atoms): 649 to 803 s each on 8 vCPUs (AMD EPYC, Intel Xeon).", "vibrations by B3LYP-D4 in C-PCM water, in PySCF (17 atoms): 214 s on 16 vCPUs (AMD EPYC).", "relaxation of the lowest candidates by B3LYP-D4 in C-PCM water, in PySCF, 4 runs (3 to 12 atoms): 17 to 133 s each on 4 vCPUs (AMD EPYC).", "vibrations by B3LYP-D4 in C-PCM water, in PySCF, 4 runs (3 to 12 atoms): 7 to 235 s each on 4 vCPUs (AMD EPYC, Intel Xeon).", "search by a learned potential (OrbMol-v2) plus a model of solvation, 2 runs (3 to 9 atoms): 10 to 191 s each on 4 vCPUs (AMD EPYC).", "def2-TZVPD single points in PySCF, in four functionals in SMD water, and in ωB97M-V also in C-PCM and a vacuum, 5 runs (3 to 17 atoms): 18 to 362 s each on 4 vCPUs (AMD EPYC, Intel Xeon)."]}